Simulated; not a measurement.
{"formula": "CoRuTe4", "space_group": "P2_1/c", "property": "Bader charges", "method": {"name": "r²SCAN, with Bader's analysis of the density", "program": "our DFT code", "known_error": "In our tests on over 100 crystals, our DFT code's and VASP's mean charges of an element differed by 0.01 e in the median, and by about 0.3 e at most, in perchlorates, where our DFT code's match a calculation with all the electrons."}, "notes": ["Sites are numbered by element in the order of the structure's list, and are given only where an element's atoms differ by 0.05 e or more.", "A Bader charge is not an oxidation state: in a salt it's usually smaller, and in an alloy it also counts how the atoms share the space.", "Our own script averages the atoms' charges, and gives any maximum of the density on a bond between two like atoms of a non-metal or metalloid to those atoms.", "Electrons between the atoms, as in an electride, count as an atom's unless the density has a maximum there.", "The values leave out spin–orbit coupling.", "The remaining notes are on the crystal's structure and ground state.", "r²SCAN can give a metal moments that are too large, or that the real one lacks, and can choose the wrong order."], "values": {"mean_charges_e": {"Co": 0.27, "Ru": -0.05, "Te": -0.06}, "charges_of_unlike_sites_e": {"Te1": -0.08, "Te2": -0.03}, "mean_basin_volumes_Å3": {"Co": 13.0, "Ru": 17.6, "Te": 25.5}}, "structure": {"cell": {"a": 6.398, "b": 6.441, "c": 6.429, "beta": 90.25}, "sites": [["Co", "2a", 0, 0, 0], ["Ru", "2d", 0.5, 0, 0.5], ["Te", "4e", 0.1269, 0.1291, 0.627], ["Te", "4e", 0.3714, 0.627, 0.627]], "relaxed_in": "r²SCAN", "starting_structure": "a calculated one, made by putting other elements into a structure from the Materials Project or the Crystallography Open Database and relaxing it with the learned potential PET-OMat"}, "ground_state": {"method": "r²SCAN", "program": "our DFT code", "energy_above_hull_meV_per_atom": 37, "magnetic_order": "ferromagnetic"}, "run_times": {"this_property": ["Our DFT code, r²SCAN single point with Bader charges (12 atoms, 320 k-points, spin-polarised): 1.7 min on 16 vCPUs (Intel Xeon)."]}}